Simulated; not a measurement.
{"material": "amorphous SiO₂ on 3C-SiC", "family": "amorphous insulators on silicon, germanium and other cubic channels", "design": {"channel": "3C-SiC", "host": "Si", "guest": null, "share": 0.5, "nitrogen": 0}, "what": "one periodic stack of amorphous SiO₂ and 3C-SiC(001), with two interfaces", "formula": "C60O82Si101", "method": "A stack is periodic, with two abrupt interfaces on 3C-SiC(001), and has no native oxide, interlayer, hydrogen or fixed charge. Both of the channel's faces end in Si. The insulator has just enough extra anions to take the electrons of the faces' cut bonds. The insulator was melted and quenched between the faces by the learned potential PET-MAD, with every mass set to 25 u, under restraints that keep the channel whole, its back bonds free of anions, the anions apart and the film unpolarised. Then r²SCAN relaxed it for up to about eight steps at one k-point, with the channel's inner planes held, and lined up the two sides by the potentials at their atoms. The insulator's edges are medians over 6 cells of the glass alone, which PET-MAD quenched and r²SCAN relaxed. They are from PBE0 with 1/ε∞ of exact exchange, in one snapshot of PET-MAD's zero-point and 300 K vibrations. The channel's edges are HSE06's at r²SCAN's lattice, with the valence edge raised as spin–orbit coupling raises r²SCAN's. The code is our DFT code, but for the channel's lattice and spin–orbit shift and the glass's ε∞, which are VASP's.", "check_against_measurements": {"summary": "This method failed its check, against internal photoemission from one group on 12 channels and photoemission from seven groups on silicon. Between channels, a change in the insulator's conduction edge over the channel's valence edge was 0.68 eV off (root mean square), where 0.5 was allowed and predicting no change gives 0.70. A change of insulator was 0.69 eV off for electrons, against 0.64, and 0.87 for holes, against 0.92. Without silica, both were about twice as far off as predicting no change. Against internal photoemission, the conduction edges of insulators other than silica lay 0.5 eV too low on silicon, on average, and 0.5 eV too high on germanium. Barriers for holes were 0.7 eV too high on average, and Al₂O₃'s and HfO₂'s on silicon 0.9 to 2.3 eV too high. Nine of the alloy channels weren't compared, SiGe among them. The channel's gap, which the barrier for electrons subtracts, is unchecked, as are the density, the permittivity and the bonds.", "properties": {}}, "caveats": ["The potential feels no long-range field, and it sets where the ions near the interface end up, and so the interface's dipole. Melting eight pairs again in r²SCAN moved their mean barriers by up to 0.7 eV, and the standard errors leave that out.", "A stack has a gap if r²SCAN gives it over 0.3 eV at its one k-point. The others are averaged in, and the mean is unsound if they are the majority.", "By our own rule, a cell is partly crystallised if its cations' strongest Bragg peak is over half a perfect crystal's. Glassy ones have 0.15 to 0.4 of it, and some lie between.", "The hybrid's gaps of these glasses can miss those of real films by about 2 eV either way. Silica's is 9.9 eV against a measured 8.9 (Afanas'ev and Stesmans, 2000)."], "against_photoemission": "In this design's mean, the insulator's conduction edge over the channel's valence edge is 0.31 eV below one group's measured value, and the barrier for holes is 1.24 eV above what follows from that group's gap of the insulator.", "this_stack": {"electron_barrier_ev": 2.08, "hole_barrier_ev": 5.529, "r2scan_gap_at_one_k_point_ev": 2.042}, "mean_of_all_stacks": {"electron_barrier_ev": 3.473, "hole_barrier_ev": 4.136, "percent_with_a_gap": 100.0}, "partly_crystallised": false, "strongest_bragg_peak_of_the_cations": 0.359, "mean_atom_of_the_channel_faces": {"bonds_to_insulator_anions": 2.05, "bonds_to_insulator_cations": 0.0, "bonds_along_the_face": 0.0, "share_with_under_four_bonds": 0.0}, "largest_force_left_ev_angstrom": 0.047, "quench_ps": 13.8, "structure_from_learned_potential": {"lattice_angstrom": [[8.708, 4.354, 0.0], [-4.354, 8.708, 0.0], [0.0, 0.0, 31.316]], "sites_fractional": [["Si", 0.9723, 0.9889, 0.4143], ["Si", 0.3272, 0.121, 0.4263], ["Si", 0.1928, 0.4035, 0.418], ["Si", 0.4995, 0.4858, 0.4277], ["Si", 0.4262, 0.8167, 0.4214], ["Si", 0.7021, 0.9009, 0.4116], ["Si", 0.615, 0.2039, 0.4162], ["Si", 0.9021, 0.3013, 0.4157], ["Si", 0.7848, 0.6015, 0.4137], ["Si", 0.0664, 0.6909, 0.4234], ["C", 0.2527, 0.2512, 0.3858], ["C", 0.3504, 0.9585, 0.3873], ["C", 0.4456, 0.6521, 0.3878], ["C", 0.5506, 0.3523, 0.3839], ["C", 0.6536, 0.0538, 0.38], ["C", 0.7481, 0.7504, 0.3786], ["C", 0.8459, 0.4492, 0.3817], ["C", 0.9509, 0.1487, 0.382], ["C", 0.0443, 0.8428, 0.3839], ["C", 0.1402, 0.5545, 0.3852], ["Si", 0.1045, 0.1981, 0.3489], ["Si", 0.2007, 0.8999, 0.3507], ["Si", 0.2978, 0.6035, 0.3511], ["Si", 0.4013, 0.3016, 0.349], ["Si", 0.4986, 0.003, 0.3481], ["Si", 0.5929, 0.698, 0.3483], ["Si", 0.6964, 0.4001, 0.3477], ["Si", 0.8012, 0.1014, 0.3461], ["Si", 0.8991, 0.7974, 0.3462], ["Si", 0.9973, 0.5008, 0.3479], ["C", 0.15, 0.05, 0.3128], ["C", 0.45, 0.15, 0.3128], ["C", 0.35, 0.45, 0.3128], ["C", 0.65, 0.55, 0.3128], ["C", 0.55, 0.85, 0.3128], ["C", 0.85, 0.95, 0.3128], ["C", 0.75, 0.25, 0.3128], ["C", 0.05, 0.35, 0.3128], ["C", 0.95, 0.65, 0.3128], ["C", 0.25, 0.75, 0.3128], ["Si", 0.0, 0.0, 0.2781], ["Si", 0.3, 0.1, 0.2781], ["Si", 0.2, 0.4, 0.2781], ["Si", 0.5, 0.5, 0.2781], ["Si", 0.4, 0.8, 0.2781], ["Si", 0.7, 0.9, 0.2781], ["Si", 0.6, 0.2, 0.2781], ["Si", 0.9, 0.3, 0.2781], ["Si", 0.8, 0.6, 0.2781], ["Si", 0.1, 0.7, 0.2781], ["C", 0.25, 0.25, 0.2433], ["C", 0.35, 0.95, 0.2433], ["C", 0.45, 0.65, 0.2433], ["C", 0.55, 0.35, 0.2433], ["C", 0.65, 0.05, 0.2433], ["C", 0.75, 0.75, 0.2433], ["C", 0.85, 0.45, 0.2433], ["C", 0.95, 0.15, 0.2433], ["C", 0.05, 0.85, 0.2433], ["C", 0.15, 0.55, 0.2433], ["Si", 0.1, 0.2, 0.2086], ["Si", 0.2, 0.9, 0.2086], ["Si", 0.3, 0.6, 0.2086], ["Si", 0.4, 0.3, 0.2086], ["Si", 0.5, 1.0, 0.2086], ["Si", 0.6, 0.7, 0.2086], ["Si", 0.7, 0.4, 0.2086], ["Si", 0.8, 0.1, 0.2086], ["Si", 0.9, 0.8, 0.2086], ["Si", 1.0, 0.5, 0.2086], ["C", 0.15, 0.05, 0.1738], ["C", 0.45, 0.15, 0.1738], ["C", 0.35, 0.45, 0.1738], ["C", 0.65, 0.55, 0.1738], ["C", 0.55, 0.85, 0.1738], ["C", 0.85, 0.95, 0.1738], ["C", 0.75, 0.25, 0.1738], ["C", 0.05, 0.35, 0.1738], ["C", 0.95, 0.65, 0.1738], ["C", 0.25, 0.75, 0.1738], ["Si", 0.0, 0.0, 0.139], ["Si", 0.3, 0.1, 0.139], ["Si", 0.2, 0.4, 0.139], ["Si", 0.5, 0.5, 0.139], ["Si", 0.4, 0.8, 0.139], ["Si", 0.7, 0.9, 0.139], ["Si", 0.6, 0.2, 0.139], ["Si", 0.9, 0.3, 0.139], ["Si", 0.8, 0.6, 0.139], ["Si", 0.1, 0.7, 0.139], ["C", 0.25, 0.25, 0.1043], ["C", 0.35, 0.95, 0.1043], ["C", 0.45, 0.65, 0.1043], ["C", 0.55, 0.35, 0.1043], ["C", 0.65, 0.05, 0.1043], ["C", 0.75, 0.75, 0.1043], ["C", 0.85, 0.45, 0.1043], ["C", 0.95, 0.15, 0.1043], ["C", 0.05, 0.85, 0.1043], ["C", 0.15, 0.55, 0.1043], ["Si", 0.0975, 0.1985, 0.0683], ["Si", 0.2036, 0.9012, 0.0692], ["Si", 0.3016, 0.5979, 0.0721], ["Si", 0.4, 0.2956, 0.0706], ["Si", 0.4957, 0.9985, 0.0682], ["Si", 0.5979, 0.7016, 0.0704], ["Si", 0.7004, 0.4009, 0.0715], ["Si", 0.8032, 0.1037, 0.0686], ["Si", 0.9004, 0.8073, 0.0702], ["Si", 0.9973, 0.5019, 0.0713], ["C", 0.1565, 0.0495, 0.0314], ["C", 0.4464, 0.1482, 0.0327], ["C", 0.3518, 0.4475, 0.0388], ["C", 0.6514, 0.5506, 0.0384], ["C", 0.544, 0.8484, 0.0324], ["C", 0.8558, 0.9583, 0.0319], ["C", 0.7496, 0.2559, 0.0352], ["C", 0.0409, 0.3521, 0.035], ["C", 0.9488, 0.655, 0.0389], ["C", 0.2532, 0.7451, 0.0382], ["Si", 0.0185, 0.9849, 0.9951], ["Si", 0.2944, 0.1261, 0.9945], ["Si", 0.197, 0.4101, 0.007], ["Si", 0.5076, 0.4829, 0.006], ["Si", 0.4006, 0.7606, 0.0003], ["Si", 0.6985, 0.9054, 0.001], ["Si", 0.6022, 0.1978, 0.0021], ["Si", 0.8816, 0.3364, 0.9999], ["Si", 0.7956, 0.6193, 0.0059], ["Si", 0.1007, 0.6959, 0.0065], ["O", 0.1733, 0.9376, 0.524], ["O", 0.7907, 0.5552, 0.7976], ["O", 0.3115, 0.7049, 0.5382], ["O", 0.4351, 0.9099, 0.7313], ["O", 0.045, 0.0773, 0.9509], ["O", 0.4853, 0.1427, 0.4431], ["Si", 0.9101, 0.8537, 0.7901], ["O", 0.0369, 0.0965, 0.7244], ["O", 0.9164, 0.6446, 0.4424], ["O", 0.7868, 0.7946, 0.76], ["O", 0.4652, 0.5481, 0.8239], ["O", 0.5801, 0.6283, 0.7483], ["Si", 0.5818, 0.9443, 0.8744], ["O", 0.9522, 0.3136, 0.5812], ["O", 0.7095, 0.9047, 0.6284], ["Si", 0.36, 0.8574, 0.6869], ["Si", 0.5914, 0.198, 0.6745], ["O", 0.1342, 0.7105, 0.4712], ["Si", 0.0874, 0.5003, 0.8846], ["Si", 0.2424, 0.1817, 0.8162], ["O", 0.8947, 0.3508, 0.662], ["O", 0.3534, 0.8387, 0.4675], ["O", 0.5772, 0.8555, 0.4414], ["Si", 0.3101, 0.0274, 0.8953], ["O", 0.0449, 0.8538, 0.7594], ["Si", 0.4379, 0.6361, 0.5641], ["O", 0.7626, 0.2377, 0.8238], ["O", 0.751, 0.7582, 0.9795], ["Si", 0.3121, 0.5647, 0.653], ["O", 0.3645, 0.6922, 0.6821], ["O", 0.4075, 0.6405, 0.8941], ["O", 0.0504, 0.8282, 0.9785], ["O", 0.9181, 0.097, 0.6323], ["Si", 0.9748, 0.2514, 0.6274], ["O", 0.143, 0.5419, 0.6587], ["Si", 0.4981, 0.5105, 0.7726], ["O", 0.3206, 0.0627, 0.9466], ["O", 0.0752, 0.9963, 0.453], ["Si", 0.5535, 0.8944, 0.6084], ["O", 0.0916, 0.3529, 0.9109], ["O", 0.6449, 0.3469, 0.6931], ["O", 0.5355, 0.7482, 0.5874], ["Si", 0.9984, 0.2136, 0.9221], ["O", 0.9167, 0.8976, 0.6853], ["Si", 0.3143, 0.469, 0.8178], ["O", 0.5768, 0.831, 0.913], ["Si", 0.8007, 0.392, 0.7006], ["O", 0.9464, 0.1585, 0.8772], ["O", 0.6044, 0.1058, 0.7703], ["O", 0.8447, 0.2866, 0.7463], ["Si", 0.6923, 0.2454, 0.7778], ["O", 0.7596, 0.1387, 0.5605], ["O", 0.5495, 0.8255, 0.8379], ["O", 0.9288, 0.5201, 0.8722], ["O", 0.8771, 0.2562, 0.9548], ["O", 0.7279, 0.0171, 0.8729], ["O", 0.6486, 0.5727, 0.4411], ["Si", 0.5995, 0.1592, 0.5739], ["O", 0.5809, 0.2076, 0.6242], ["O", 0.0442, 0.35, 0.442], ["Si", 0.1228, 0.0717, 0.4954], ["O", 0.8891, 0.0113, 0.8055], ["O", 0.4644, 0.059, 0.8782], ["O", 0.7146, 0.0896, 0.6875], ["O", 0.9966, 0.164, 0.5161], ["O", 0.15, 0.5521, 0.9839], ["Si", 0.4556, 0.0677, 0.7467], ["Si", 0.2802, 0.7319, 0.9118], ["O", 0.2115, 0.1109, 0.8623], ["O", 0.8325, 0.9468, 0.4404], ["O", 0.131, 0.2618, 0.6456], ["O", 0.5272, 0.0108, 0.573], ["O", 0.2438, 0.2788, 0.9791], ["O", 0.3278, 0.4612, 0.4432], ["O", 0.6914, 0.6193, 0.8737], ["Si", 0.0246, 0.2383, 0.7487], ["O", 0.5908, 0.3724, 0.7738], ["Si", 0.1739, 0.3863, 0.6772], ["O", 0.5537, 0.3444, 0.9787], ["Si", 0.8338, 0.1035, 0.8449], ["O", 0.5399, 0.3843, 0.4709], ["O", 0.9082, 0.7616, 0.8338], ["Si", 0.6015, 0.3968, 0.5172], ["O", 0.3138, 0.8005, 0.9581], ["O", 0.2548, 0.1502, 0.4745], ["O", 0.466, 0.619, 0.98], ["O", 0.2595, 0.8722, 0.8853], ["Si", 0.8705, 0.2472, 0.54], ["Si", 0.053, 0.9332, 0.713], ["O", 0.0916, 0.2285, 0.7961], ["O", 0.4573, 0.1627, 0.7039], ["Si", 0.2381, 0.7976, 0.5011], ["Si", 0.7456, 0.6364, 0.754], ["O", 0.1459, 0.6337, 0.9102], ["O", 0.3403, 0.4152, 0.6779], ["O", 0.3662, 0.5599, 0.6053], ["O", 0.5445, 0.5376, 0.5398], ["O", 0.3351, 0.3109, 0.8307], ["O", 0.199, 0.9047, 0.6907], ["O", 0.1748, 0.5141, 0.84], ["O", 0.7712, 0.3698, 0.5216], ["O", 0.443, 0.922, 0.6472], ["Si", 0.8139, 0.9943, 0.6568], ["Si", 0.5502, 0.7055, 0.8759], ["O", 0.8441, 0.4869, 0.979], ["O", 0.5303, 0.2757, 0.5461], ["O", 0.6502, 0.0528, 0.9774], ["O", 0.8165, 0.5484, 0.7158], ["O", 0.3336, 0.4814, 0.7652], ["Si", 0.8289, 0.6161, 0.8445], ["O", 0.0981, 0.3616, 0.7236], ["O", 0.3303, 0.0993, 0.7802], ["O", 0.7627, 0.2445, 0.4412]]}, "structure_after_r2scan": {"lattice_angstrom": [[8.708, 4.354, 0.0], [-4.354, 8.708, 0.0], [0.0, 0.0, 31.316]], "sites_fractional": [["Si", 0.975, 0.9876, 0.413], ["Si", 0.3279, 0.1182, 0.4238], ["Si", 0.1947, 0.4017, 0.4163], ["Si", 0.502, 0.4838, 0.4255], ["Si", 0.4269, 0.8141, 0.4191], ["Si", 0.7036, 0.9006, 0.4099], ["Si", 0.616, 0.2028, 0.414], ["Si", 0.9034, 0.3002, 0.4139], ["Si", 0.7874, 0.6008, 0.4121], ["Si", 0.0695, 0.689, 0.4218], ["C", 0.2532, 0.2494, 0.3846], ["C", 0.3503, 0.957, 0.3862], ["C", 0.4466, 0.6508, 0.3867], ["C", 0.5518, 0.3513, 0.3826], ["C", 0.6544, 0.0528, 0.3787], ["C", 0.7494, 0.7497, 0.3777], ["C", 0.8473, 0.4485, 0.3807], ["C", 0.9524, 0.1473, 0.3812], ["C", 0.0462, 0.8417, 0.3829], ["C", 0.1422, 0.5535, 0.3841], ["Si", 0.1047, 0.1978, 0.3484], ["Si", 0.201, 0.8996, 0.35], ["Si", 0.2986, 0.603, 0.3505], ["Si", 0.4018, 0.3011, 0.3486], ["Si", 0.4989, 0.0026, 0.3477], ["Si", 0.5938, 0.6981, 0.348], ["Si", 0.6974, 0.4001, 0.3472], ["Si", 0.8022, 0.1011, 0.3458], ["Si", 0.9002, 0.7972, 0.3459], ["Si", 0.9983, 0.5009, 0.3475], ["C", 0.15, 0.05, 0.3128], ["C", 0.45, 0.15, 0.3128], ["C", 0.35, 0.45, 0.3128], ["C", 0.65, 0.55, 0.3128], ["C", 0.55, 0.85, 0.3128], ["C", 0.85, 0.95, 0.3128], ["C", 0.75, 0.25, 0.3128], ["C", 0.05, 0.35, 0.3128], ["C", 0.95, 0.65, 0.3128], ["C", 0.25, 0.75, 0.3128], ["Si", 0.0, 0.0, 0.2781], ["Si", 0.3, 0.1, 0.2781], ["Si", 0.2, 0.4, 0.2781], ["Si", 0.5, 0.5, 0.2781], ["Si", 0.4, 0.8, 0.2781], ["Si", 0.7, 0.9, 0.2781], ["Si", 0.6, 0.2, 0.2781], ["Si", 0.9, 0.3, 0.2781], ["Si", 0.8, 0.6, 0.2781], ["Si", 0.1, 0.7, 0.2781], ["C", 0.25, 0.25, 0.2433], ["C", 0.35, 0.95, 0.2433], ["C", 0.45, 0.65, 0.2433], ["C", 0.55, 0.35, 0.2433], ["C", 0.65, 0.05, 0.2433], ["C", 0.75, 0.75, 0.2433], ["C", 0.85, 0.45, 0.2433], ["C", 0.95, 0.15, 0.2433], ["C", 0.05, 0.85, 0.2433], ["C", 0.15, 0.55, 0.2433], ["Si", 0.1, 0.2, 0.2086], ["Si", 0.2, 0.9, 0.2086], ["Si", 0.3, 0.6, 0.2086], ["Si", 0.4, 0.3, 0.2086], ["Si", 0.5, 1.0, 0.2086], ["Si", 0.6, 0.7, 0.2086], ["Si", 0.7, 0.4, 0.2086], ["Si", 0.8, 0.1, 0.2086], ["Si", 0.9, 0.8, 0.2086], ["Si", 1.0, 0.5, 0.2086], ["C", 0.15, 0.05, 0.1738], ["C", 0.45, 0.15, 0.1738], ["C", 0.35, 0.45, 0.1738], ["C", 0.65, 0.55, 0.1738], ["C", 0.55, 0.85, 0.1738], ["C", 0.85, 0.95, 0.1738], ["C", 0.75, 0.25, 0.1738], ["C", 0.05, 0.35, 0.1738], ["C", 0.95, 0.65, 0.1738], ["C", 0.25, 0.75, 0.1738], ["Si", 0.0, 0.0, 0.139], ["Si", 0.3, 0.1, 0.139], ["Si", 0.2, 0.4, 0.139], ["Si", 0.5, 0.5, 0.139], ["Si", 0.4, 0.8, 0.139], ["Si", 0.7, 0.9, 0.139], ["Si", 0.6, 0.2, 0.139], ["Si", 0.9, 0.3, 0.139], ["Si", 0.8, 0.6, 0.139], ["Si", 0.1, 0.7, 0.139], ["C", 0.25, 0.25, 0.1043], ["C", 0.35, 0.95, 0.1043], ["C", 0.45, 0.65, 0.1043], ["C", 0.55, 0.35, 0.1043], ["C", 0.65, 0.05, 0.1043], ["C", 0.75, 0.75, 0.1043], ["C", 0.85, 0.45, 0.1043], ["C", 0.95, 0.15, 0.1043], ["C", 0.05, 0.85, 0.1043], ["C", 0.15, 0.55, 0.1043], ["Si", 0.0979, 0.1983, 0.0682], ["Si", 0.204, 0.8995, 0.069], ["Si", 0.3019, 0.597, 0.0718], ["Si", 0.3999, 0.2956, 0.0703], ["Si", 0.4964, 0.9979, 0.0681], ["Si", 0.5983, 0.7, 0.0702], ["Si", 0.701, 0.4002, 0.071], ["Si", 0.8037, 0.1028, 0.0682], ["Si", 0.9011, 0.8054, 0.0699], ["Si", 0.9975, 0.5011, 0.071], ["C", 0.1572, 0.048, 0.0307], ["C", 0.4474, 0.1474, 0.0321], ["C", 0.352, 0.4467, 0.0377], ["C", 0.6514, 0.5493, 0.0375], ["C", 0.545, 0.8473, 0.0319], ["C", 0.8567, 0.9566, 0.0311], ["C", 0.7508, 0.2548, 0.034], ["C", 0.0416, 0.3518, 0.0343], ["C", 0.9491, 0.6533, 0.0379], ["C", 0.2538, 0.7435, 0.0369], ["Si", 0.0203, 0.9804, 0.9947], ["Si", 0.2958, 0.1245, 0.9942], ["Si", 0.1975, 0.4087, 0.0059], ["Si", 0.5081, 0.4811, 0.0049], ["Si", 0.403, 0.7587, 0.0], ["Si", 0.6994, 0.9038, 0.0003], ["Si", 0.6026, 0.1968, 0.0012], ["Si", 0.8835, 0.3359, 0.9988], ["Si", 0.7958, 0.6173, 0.005], ["Si", 0.1011, 0.6928, 0.0054], ["O", 0.179, 0.9274, 0.5225], ["O", 0.8019, 0.546, 0.7983], ["O", 0.3229, 0.6938, 0.5357], ["O", 0.4544, 0.8959, 0.7295], ["O", 0.0465, 0.0687, 0.9494], ["O", 0.4852, 0.1432, 0.4402], ["Si", 0.924, 0.8443, 0.7899], ["O", 0.0495, 0.0837, 0.721], ["O", 0.9192, 0.644, 0.4403], ["O", 0.8039, 0.7828, 0.7587], ["O", 0.4853, 0.5287, 0.8231], ["O", 0.5961, 0.616, 0.7468], ["Si", 0.5946, 0.9402, 0.8752], ["O", 0.9594, 0.3032, 0.5802], ["O", 0.725, 0.8906, 0.6262], ["Si", 0.3757, 0.8429, 0.6863], ["Si", 0.6059, 0.1845, 0.6726], ["O", 0.1391, 0.7019, 0.4698], ["Si", 0.1052, 0.4892, 0.8835], ["Si", 0.2582, 0.1657, 0.8144], ["O", 0.908, 0.3384, 0.6611], ["O", 0.3545, 0.8328, 0.4653], ["O", 0.5771, 0.8553, 0.4388], ["Si", 0.3213, 0.0202, 0.8952], ["O", 0.0581, 0.844, 0.7586], ["Si", 0.4465, 0.6247, 0.5629], ["O", 0.7776, 0.2282, 0.8226], ["O", 0.7519, 0.7566, 0.9782], ["Si", 0.324, 0.552, 0.6522], ["O", 0.3796, 0.6777, 0.6812], ["O", 0.4236, 0.6353, 0.8924], ["O", 0.0544, 0.8251, 0.9765], ["O", 0.9317, 0.0836, 0.6298], ["Si", 0.9859, 0.2394, 0.6261], ["O", 0.1557, 0.5291, 0.6579], ["Si", 0.5155, 0.4982, 0.7718], ["O", 0.3242, 0.0628, 0.9452], ["O", 0.0787, 0.9904, 0.4518], ["Si", 0.5675, 0.88, 0.6072], ["O", 0.1079, 0.342, 0.9085], ["O", 0.6599, 0.334, 0.69], ["O", 0.5476, 0.7349, 0.5856], ["Si", 0.0092, 0.2082, 0.9223], ["O", 0.9345, 0.8829, 0.6825], ["Si", 0.3332, 0.4535, 0.8166], ["O", 0.5907, 0.8287, 0.914], ["Si", 0.8144, 0.3782, 0.7], ["O", 0.9622, 0.1537, 0.8761], ["O", 0.6205, 0.093, 0.7683], ["O", 0.8591, 0.2702, 0.7446], ["Si", 0.7069, 0.2325, 0.777], ["O", 0.7692, 0.1255, 0.5588], ["O", 0.5684, 0.8181, 0.8389], ["O", 0.9473, 0.5085, 0.8697], ["O", 0.8871, 0.2591, 0.9526], ["O", 0.741, 0.0109, 0.8719], ["O", 0.6503, 0.5701, 0.4387], ["Si", 0.6091, 0.145, 0.5721], ["O", 0.5915, 0.1948, 0.6223], ["O", 0.0462, 0.3483, 0.4397], ["Si", 0.1296, 0.0625, 0.4942], ["O", 0.9025, 0.0023, 0.8049], ["O", 0.476, 0.0532, 0.8775], ["O", 0.7296, 0.0759, 0.6848], ["O", 0.004, 0.156, 0.5146], ["O", 0.15, 0.5498, 0.9814], ["Si", 0.4717, 0.0537, 0.7453], ["Si", 0.2955, 0.7262, 0.911], ["O", 0.2247, 0.0988, 0.8601], ["O", 0.834, 0.947, 0.4383], ["O", 0.1436, 0.2512, 0.6427], ["O", 0.539, 0.9956, 0.5716], ["O", 0.2424, 0.276, 0.9778], ["O", 0.3314, 0.4576, 0.4408], ["O", 0.7081, 0.6139, 0.8746], ["Si", 0.0392, 0.2227, 0.7471], ["O", 0.6087, 0.36, 0.7698], ["Si", 0.1865, 0.3725, 0.6755], ["O", 0.5536, 0.3426, 0.977], ["Si", 0.8496, 0.0957, 0.845], ["O", 0.5442, 0.3819, 0.4695], ["O", 0.9235, 0.7512, 0.8329], ["Si", 0.6069, 0.3837, 0.5155], ["O", 0.3242, 0.8008, 0.9561], ["O", 0.2579, 0.1434, 0.4727], ["O", 0.4662, 0.6165, 0.9783], ["O", 0.2772, 0.864, 0.8826], ["Si", 0.8782, 0.2366, 0.539], ["Si", 0.0676, 0.9193, 0.7118], ["O", 0.1083, 0.212, 0.7936], ["O", 0.4726, 0.147, 0.702], ["Si", 0.2441, 0.7876, 0.4996], ["Si", 0.7611, 0.6241, 0.7542], ["O", 0.1632, 0.6264, 0.9065], ["O", 0.3534, 0.3998, 0.675], ["O", 0.3717, 0.5515, 0.6038], ["O", 0.5514, 0.5217, 0.54], ["O", 0.3555, 0.2935, 0.8262], ["O", 0.2145, 0.8906, 0.6898], ["O", 0.1927, 0.4958, 0.8385], ["O", 0.7773, 0.3569, 0.52], ["O", 0.4569, 0.906, 0.6459], ["Si", 0.8296, 0.9799, 0.6549], ["Si", 0.5687, 0.7022, 0.8784], ["O", 0.8423, 0.4854, 0.9772], ["O", 0.5382, 0.2567, 0.5427], ["O", 0.6509, 0.0515, 0.9759], ["O", 0.8316, 0.5334, 0.7162], ["O", 0.3509, 0.4723, 0.7638], ["Si", 0.8439, 0.6072, 0.8451], ["O", 0.1116, 0.3456, 0.7216], ["O", 0.3431, 0.0825, 0.7775], ["O", 0.7634, 0.2439, 0.4387]]}, "definitions": "The barrier for holes is the channel's valence edge less the insulator's, and that for electrons is the insulator's conduction edge less the channel's. By our own rule, the glass's valence edge passes over one filled level for every 20 anions, which in oxides usually puts it 0.2 to 0.7 eV under the highest, and with nitrogen can put it further. Its conduction edge passes over up to as many empty levels that are spread over fewer than ten atoms.", "run_times": ["r²SCAN and HSE06 on the channel's crystal in our DFT code (8 atoms): 9 s on 16 vCPUs (AMD EPYC).", "melt, quench and vibrations of the glass with PET-MAD, 6 runs (117 atoms): 2,438 to 2,602 s each on 4 vCPUs (AMD EPYC).", "r²SCAN relaxation of the glass in our DFT code, 6 runs (117 atoms): 114 to 294 s each on 16 vCPUs (AMD EPYC, Intel Xeon).", "levels of the glass in our DFT code, once with HSE06 and twice with dielectric-dependent PBE0, 6 runs (117 atoms): 205 to 374 s each on 16 vCPUs (AMD EPYC, Intel Xeon).", "melt and quench of the insulator on the channel with PET-MAD, 10 runs (243 atoms): 647 to 1,453 s each on 16 vCPUs (AMD EPYC, Intel Xeon).", "r²SCAN relaxation of the stack in our DFT code, 10 runs (243 atoms): 64 to 118 s each on 16 vCPUs (AMD EPYC, Intel Xeon)."]}